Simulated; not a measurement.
{"formula": "C2PCl9", "space_group": "R-3m", "property": "spin–orbit splittings at the band edges", "method": {"name": "r²SCAN with spin–orbit coupling", "program": "dft", "known_error": "In our tests on 11 semiconductors with no atom heavier than tellurium, r²SCAN's split-off energies were typically 5% under the measured ones (in Carrier and Wei, arXiv:cond-mat/0403409), while its gaps are usually too narrow, and its spin splittings have had only one test against measurement (Sakano et al., arXiv:1205.3005)."}, "notes": ["The bands, and so the gap, were made self-consistent with spin–orbit coupling, with no atom moved.", "The crystal has an inversion, which with time reversal keeps every level twofold, so no band's spins are split.", "Coordinates of k are in the reciprocal axes of the conventional cell.", "The remaining notes are on the crystal's structure and ground state.", "In a crystal of molecules, the gap in r²SCAN+rVV10 was typically 35 to 45% narrower than by G₀W₀ in our tests."], "structure": {"cell": {"a": 10.293, "c": 17.363}, "sites": [["C", "6c", 0, 0, 0.127], ["C", "6c", 0, 0, 0.3595], ["P", "6c", 0, 0, 0.2429], ["Cl", "18h", 0.0936, 0.9064, 0.6056], ["Cl", "18h", 0.0936, 0.9064, 0.9073], ["Cl", "18h", 0.1147, 0.8853, 0.2432]], "relaxed_in": "r²SCAN+rVV10", "starting_structure": "a calculated one from the Materials Cloud three-dimensional crystals database, as copied in the data set Massive Atomic Diversity"}, "values": {"r²SCAN_gap_without_the_coupling_eV": 3.88, "r²SCAN_gap_with_the_coupling_eV": 3.88, "valence_top_at": "near k = (0.28, 0.28, 0)", "conduction_bottom_at": "near k = (0, 0, 1.25)", "valence_spin_splitting_meV": 0, "valence_spin_splitting_coefficient_α_eV_Å": 0, "conduction_spin_splitting_meV": 0, "conduction_spin_splitting_coefficient_α_eV_Å": 0}, "ground_state": {"method": "r²SCAN+rVV10", "program": "dft", "energy_above_hull_meV_per_atom": 136, "magnetic_order": "none"}, "notes_on_the_results": {"notes": ["Without the coupling, neither edge is a threefold level that lies clear of the other bands, so no split-off energy is given."]}, "run_times": {"this_property": ["r²SCAN single point, 2 runs (24 atoms): 11 s (3×3×3 k-mesh) and 19 s (80 k-points) on 4 vCPUs (AMD EPYC).", "r²SCAN single point with band energies, 3 runs (24 atoms, 3×3×3 k-mesh): from 9 s (bands at 36 k-points) to 11 s (bands at 33 k-points) on 16 vCPUs (AMD EPYC), summing to 29 s.", "r²SCAN+SOC single point with band energies (24 atoms, 3×3×3 k-mesh, with a search for the band edges over many further k-points): 13 s on 16 vCPUs (AMD EPYC).", "Together these used 13 vCPU-minutes."]}}